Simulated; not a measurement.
{"formula": "Li3Nb7O19", "space_group": "P6_3/m", "property": "spin–orbit splittings at the band edges", "method": {"name": "r²SCAN with spin–orbit coupling", "program": "dft", "known_error": "In our tests on 11 semiconductors with no atom heavier than tellurium, r²SCAN's split-off energies were typically 5% under the measured ones (in Carrier and Wei, arXiv:cond-mat/0403409), while its gaps are usually too narrow, and its spin splittings have had only one test against measurement (Sakano et al., arXiv:1205.3005)."}, "notes": ["The bands, and so the gap, were made self-consistent with spin–orbit coupling, with no atom moved.", "The crystal has an inversion, which with time reversal keeps every level twofold, so no band's spins are split.", "Coordinates of k are in the reciprocal axes of the conventional cell.", "The remaining notes are on the crystal's structure and ground state.", "The gap in r²SCAN is typically 20 to 30% too narrow, by our tests."], "values": {"r²SCAN_gap_without_the_coupling_eV": 2.63, "r²SCAN_gap_with_the_coupling_eV": 2.6, "valence_top_at": "near k = (0, 0, 0.33)", "conduction_bottom_at": "M", "valence_spin_splitting_meV": 0, "valence_spin_splitting_coefficient_α_eV_Å": 0, "conduction_spin_splitting_meV": 0, "conduction_spin_splitting_coefficient_α_eV_Å": 0}, "structure": {"cell": {"a": 6.251, "c": 19.899}, "sites": [["Li", "6g", 0.5, 0, 0], ["Nb", "2b", 0, 0, 0], ["Nb", "12i", 0.0284, 0.3344, 0.155], ["O", "4e", 0, 0, 0.1642], ["O", "4f", "1/3", "2/3", 0.1402], ["O", "6h", 0.0753, 0.3642, 0.25], ["O", "12i", 0.0581, 0.291, 0.0547], ["O", "12i", 0.0897, 0.4235, 0.6495]], "relaxed_in": "r²SCAN", "starting_structure": "a calculated one from the Materials Project"}, "ground_state": {"method": "r²SCAN", "program": "dft", "energy_above_hull_meV_per_atom": 85, "magnetic_order": "none"}, "notes_on_the_results": {"notes": ["Without the coupling, neither edge is a threefold level that lies clear of the other bands, so no split-off energy is given."]}, "run_times": {"this_property": ["r²SCAN+SOC single point with band energies (58 atoms, 32 k-points, with a search for the band edges over many further k-points): 47 s on 16 vCPUs (AMD EPYC)."]}}